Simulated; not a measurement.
{"molecule": "CH", "what": "The cross section and rate for the ionisation of methylidyne by electrons, with its polarisability, in the gas", "formula": "CH", "about": "Each species is calculated as one molecule in vacuum, in its lowest form found. Molecules are chosen to fill series, and some have never been made.", "series": ["The ions of MH, in the gas", "The ions of CX, in the gas", "The ions of CHₙ, in the gas", "The ions of CHFₙ, in the gas", "The ions of CHClₙ, in the gas", "The ions of CHBrₙ, in the gas", "The ions of CHIₙ, in the gas"], "method": {"structure": "The lowest form found of the neutral, a doublet, from starts that the learned potential OrbMol-v2 proposed. It was relaxed in ωB97X-D3(BJ), in PySCF.", "cross_section": "The binary-encounter-Bethe (BEB) model of Kim and Rudd (Phys. Rev. A 50, 3954), a formula with no fitted constant, on the binding and kinetic energies of Hartree–Fock orbitals from PySCF 2.15.1. Those are in def2-TZVP. The level with the largest share (100%) of the orbital that ωB97X-D3(BJ)'s ion lacks is moved to ωB97M-V's vertical ionisation energy, as is any that lies above that, and the others keep Hartree–Fock's energies, which are often too deep. The rates depend strongly on those levels, so they're rougher than the peak. It's the total over all the ions that a collision gives, but leaves out excitation followed by autoionisation. Orbitals of like energies are listed together.", "on_G₀W₀'s_levels": "The same sum, on ωB97X-D3(BJ)'s orbitals in that basis, with their binding energies from PySCF's G₀W₀ (density-fitted, by analytic continuation), and with no level moved. Each estimates a band of the photoelectron spectrum, without spin–orbit coupling, though beyond about 20 eV a real band often breaks up into satellites. Levels that DFT puts deeper than 40 eV only keep DFT's energies, and are marked so. A level's make-up is Löwdin's, in the free atoms' orbitals. Each spin has levels of its own, which only roughly stand for the ion's multiplets.", "dipole_and_polarisability": "ωB97M-V without its VV10 term, in PySCF, with all electrons in x2c-TZVPPall and diffuse functions. The polarisability is the electronic part alone, from the dipole in small static fields."}, "checks_against_measurements": ["On 13 measured peak cross sections of main-group molecules (etchants, CO2 and halides of Si, Ga, Ge and Sn), BEB on Hartree–Fock's levels is off by a mean of 1.54 Å² (20.6%), and it misses the limits that were set beforehand (20% in values, 50% in their differences, and 85% of those with the right sign). Its mean signed error is -9.8%, and its largest is 3.71 Å². Its differences between related molecules are 38% off, and 10 of the 11 that are clearly not zero have the right sign. On those 13, BEB on G₀W₀'s levels is off by 22.7%, and misses the limits too. On 7 more (alcohols, oxides of nitrogen and C2H2), which are too few to judge, the two are off by 12.5% and 20.6%, or 16.1% and 19.5% with a rough value for SiMe4.", "The rates, and the cross sections away from the peak, aren't checked.", "On 240 measured photoelectron bands up to 20 eV, of 50 small closed-shell molecules with no metal (matched in order), G₀W₀ is off by a mean of 0.24 eV (1.6%) and at most 1.0 eV, which passes the limit of 3% that was set beforehand. On 58 measured first bands of closed shells, many with heavy atoms, G₀W₀ is off by a mean of 0.15 eV (1.3%) and at most 0.5 eV, which passes the limit of 3% that was set beforehand. Radicals' aren't checked.", "On 16 measured polarisabilities (of hydrides, halides, three metallocenes and OsO4), ωB97M-V is off by a mean of 0.31 Å³ (3.6%), which passes the limit of 6% that was set beforehand, as do its trends. It had no case like this one, so this counts as unchecked."], "vertical_ionisation_energy_eV": {"ωB97M-V": 10.67, "PBE0-D3(BJ)": 10.99, "r²SCAN-D4": 10.95, "B2GP-PLYP-D3(BJ)": 10.78, "CCSD(T)": 10.59}, "Hartree–Fock_orbitals_[binding_eV,kinetic_eV,electrons]": [[11.6, 33.2, 1, "moved to the ionisation energy"], [11.8, 31.6, 1], [12.9, 31.6, 1], [21.3, 33.8, 1], [23.9, 37.6, 1], [307.9, 436.6, 2]], "BEB_cross_section_Å²": {"12 eV": 0.0819, "15 eV": 0.462, "20 eV": 1.03, "30 eV": 1.81, "50 eV": 2.43, "70 eV": 2.53, "100 eV": 2.43, "200 eV": 1.9, "500 eV": 1.1, "1000 eV": 0.66}, "its_peak": {"eV": 70, "Å²": 2.53}, "BEB_rate_coefficient_for_Maxwellian_electrons_m³_per_s": {"kT = 2 eV": {"value": 6.3e-17, "with_the_methods'_highest_and_lowest_ionisation_energies": [5.6e-17, 6.5e-17]}, "kT = 3 eV": {"value": 5.5e-16, "with_the_methods'_highest_and_lowest_ionisation_energies": [5.1e-16, 5.6e-16]}, "kT = 5 eV": {"value": 3.7e-15, "with_the_methods'_highest_and_lowest_ionisation_energies": [3.5e-15, 3.7e-15]}, "kT = 10 eV": {"value": 1.8e-14, "with_the_methods'_highest_and_lowest_ionisation_energies": [1.8e-14, 1.9e-14]}}, "on_G₀W₀'s_levels": {"G₀W₀_levels_[binding_eV,kinetic_eV,electrons,make-up]": [[10.7, 33.3, 1, "98% C 2p"], [11.9, 32.4, 1, "60% C 2p, 28% C 2s"], [12.7, 32.8, 1, "62% C 2p, 23% C 2s"], [20.9, 35.8, 1, "58% C 2s, 33% H 1s"], [22.5, 38.1, 1, "65% C 2s, 28% H 1s"], [282.3, 435.8, 2, "100% C 1s", "DFT's"]], "BEB_cross_section_Å²": {"12 eV": 0.0768, "15 eV": 0.461, "20 eV": 1.03, "30 eV": 1.83, "50 eV": 2.45, "70 eV": 2.56, "100 eV": 2.46, "200 eV": 1.92, "500 eV": 1.11, "1000 eV": 0.669}, "its_peak": {"eV": 70, "Å²": 2.56}, "BEB_rate_coefficient_for_Maxwellian_electrons_m³_per_s": {"kT = 2 eV": 6.2e-17, "kT = 3 eV": 5.5e-16, "kT = 5 eV": 3.7e-15, "kT = 10 eV": 1.9e-14}, "agreement": "Its first level, at 10.71 eV, is within 1% of ωB97M-V's vertical ionisation energy. Its peak is 1% above that on Hartree–Fock's levels, and its rate at kT = 3 eV is within 1% of theirs."}, "in_ωB97M-V": {"dipole_moment_D": 1.46, "mean_polarisability_Å³": 2.22}, "atoms_in_ωB97X-D3(BJ)_Å": "C 0.000 0.000 0.000; H -0.105 0.452 1.024", "run_times": ["ωB97X-D3(BJ) relaxations of a neutral species, with its vibrations, and its single points in four functionals and with spin–orbit coupling, and its ions at that structure, its Hartree–Fock orbitals and its dipole in small fields, in PySCF (2 atoms): 249 s on 4 vCPUs (Intel Xeon).", "ωB97X-D3(BJ) single points of a neutral and its cation, with the neutral's Hartree–Fock orbitals and G0W0 levels, in PySCF (2 atoms): 5 s on 4 vCPUs (AMD EPYC)."]}